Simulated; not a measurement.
{"formula": "ScPd2In", "space_group": "Fm-3m", "property": "surface energy and work function", "of": {"face": "(1 0 0)", "terminations": ["2 Pd, with ScIn at 1.63 Å beneath it as cut", "ScIn, with 2 Pd at 1.63 Å beneath it as cut"]}, "method": {"name": "r²SCAN on a slab", "program": "dft", "known_error": "In our r²SCAN tests, work functions were 0.2 eV too low on average and up to 0.7 (37 faces of 16 crystals), and five elements' mean surface energies within 21% of measurement; compounds' are untested."}, "notes": ["The surface stress is rough: in our test on one face of a metal, it went from 0.8 to 1.9 N/m with the mesh and the thickness.", "The cut breaks 18.8 Pd–In (2.83 Å), 18.8 Sc–Pd (2.83 Å), 9.4 Pd–Pd (3.27 Å) and 9.4 Sc–In (3.27 Å) bonds per nm², for the two new faces together.", "The slab's two sides differ, so its energy and stress are their means, and any pair of numbers is in the order of the terminations.", "The slab is bare and stoichiometric. A learned potential (PET-OMat) chose its cut and starting positions, from which r²SCAN relaxed it, with its middle held. A reconstruction may have been missed, and no other thickness was tried."], "values": {"mean_surface_energy_J_per_m2": 1.6, "work_function_eV": [4.55, 3.7], "mean_tensile_surface_stress_averaged_over_directions_N_per_m": 1.9, "outer_atoms_move_out_from_slab_middle_A": [{"Pd": -0.14}, {"Sc": -0.07, "In": 0.03}]}, "structure": {"cell": {"a": 6.531}, "sites": [["Sc", "4a", 0, 0, 0], ["Pd", "8c", 0.25, 0.25, 0.25], ["In", "4b", 0.5, 0.5, 0.5]], "relaxed_in": "r²SCAN", "starting_structure": "a calculated one from the Materials Project", "slab": {"atoms": 20, "thickness_A": 16.3, "surface_cell": {"a": 4.62, "b": 4.62, "gamma": 90.0}}}, "ground_state": {"method": "r²SCAN", "program": "dft", "energy_above_hull_meV_per_atom": 0, "magnetic_order": "none"}, "notes_on_the_results": {"notes": ["Another cut of this face gives 1.59 J/m²."]}, "run_times": {"this_property": ["The learned potential PET-OMat, first guess at the structure, which DFT may not use (4 atoms): 10 s on 4 vCPUs (AMD EPYC).", "The learned potential PET-OMat, screening and relaxations of candidate slabs, 3 runs (at most 112 atoms): from 20 s (1 face) to 63 s (8 faces) on 16 vCPUs (AMD EPYC), summing to 1.9 min.", "r²SCAN relaxation in a fixed cell, 6 runs (cell with vacuum): from 18 s (16 atoms, 64 k-points, 5 steps) to 1.7 min (32 atoms, 40 k-points, 5 steps) on 16 vCPUs (AMD EPYC), summing to 4.8 min.", "r²SCAN single point, 6 runs: from 19 s (20 atoms, 144 k-points, cell with vacuum) to 73 s (32 atoms, 84 k-points, cell with vacuum) on 16 vCPUs (AMD EPYC), summing to 4.7 min.", "r²SCAN single point, 5 runs: from 27 s (4 atoms, 2,592 k-points) to 66 s (4 atoms, 3,132 k-points) on 4 vCPUs (AMD EPYC), summing to 3.5 min.", "Together these used 3.3 vCPU-hours.", "These runs were for 6 cuts of its faces together."]}}